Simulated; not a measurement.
{"material": "amorphous SiO₂/largely crystalline HfO₂ with an oxide layer of 75% Li and 25% Ba", "family": "dipole layers between amorphous silica and largely crystalline hafnia", "design": {"dopant": "Li", "codopant": "Ba", "share": 25}, "added_cations_1e14_per_cm2": {"Ba": 1.81, "Li": 5.44}, "method": "Learned potentials made this structure. NEP89 quenched the two films, and PET-MAD relaxed them, and then, with every mass set to 25 u, melted the middle of the stack at 5000 K, held it at 3200 K for 4.5 ps, cooled it to 1400 K in 9 ps and then to 100 K, and relaxed it. r²SCAN at 500 eV (PAW, Γ point, dipole correction) then relaxed it for up to 12 steps, towards 0.12 eV/Å. Atoms tagged 0 stayed where the potentials put them, and those tagged 2 moved as one body. The undoped stacks' and crystalline oxides' values were calculated beforehand in the DFT code, with the same PAW files. A threshold shift is the vacuum step of a blank, which is the same stack with a layer of HfO₂, less this stack's.", "check_against_measurements": "This method missed its check: for six elements, differences between mean shifts were 0.32 V off, where 0.25 was allowed and predicting no change gives 0.44. That supports a large change's direction, and not its size. The other quantities are unchecked. No measured shift was compared for Ba. No measured shift was compared for Li.", "limits": "There is no silicon channel, gate metal or fixed charge, and the layer was put at the interface by hand. The potentials have no explicit long-range electrostatics. PET-MAD's energies favour large dipoles more than r²SCAN's do, so it probably exaggerates differences between layers. The slab's free faces can set its gap. The melt's height is fixed by an assumed volume for each oxide, which the added thickness mostly repeats.", "note": "This is one small glass. Its step scatters from glass to glass by 0.6 to 1.2 V, depending on the layer, so only the mean of many is a prediction. A state's shares are as the DFT code divides it among the atoms, and another division would give other shares.", "zero_of_the_shifts": "The blank only adds HfO₂ to HfO₂, which should shift nothing, yet its vacuum step lies 0.26 ± 0.05 V from that of the stack with no layer, for an unknown cause. So the zero of these shifts is unsure by about that much, and those from the blank were mostly more negative than the measured ones.", "threshold_shift_of_all_cells_V": {"mean": -1.077, "standard_error": 0.077, "cells": 126, "mean_from_the_stack_with_no_layer": -0.805}, "r2SCAN": {"vacuum_step_hafnia_less_silica_eV": -0.909, "slab_gap_eV": 4.327, "highest_filled_state_shares": {"O": 0.95, "Si": 0.0, "Hf": 0.03, "Li": 0.01, "Ba": 0.0}, "lowest_empty_state_shares": {"O": 0.39, "Si": 0.0, "Hf": 0.61, "Li": 0.0, "Ba": 0.0}, "threshold_shift_V": -0.32, "largest_force_left_eV_per_angstrom": 0.562, "dopants": {"Ba": {"effective_coordination_number": 3.55, "oxygen_bond_angstrom": 2.685, "share_of_its_oxygens_on_Si": 0.78, "share_of_its_oxygens_on_Hf": 0.33}, "Li": {"effective_coordination_number": 3.34, "oxygen_bond_angstrom": 1.988, "share_of_its_oxygens_on_Si": 0.42, "share_of_its_oxygens_on_Hf": 0.84}}, "Si_O_Si_bridges": 43, "oxygens_on_one_Si": 10, "O_O_bonds": 0}, "structure_from_the_learned_potentials": {"cell_angstrom": [10.5, 10.5, 28.0], "elements": "O Si O O Si Si O O O O O Si O Si O Si O O Si O O O O Si Si O Si O Si O Si O O O Si Si O O Si O O O Si O Si O Si Si Si O O O Si Si O O O Si O O O O O O O Si O O O O O O O O O Hf Hf O O O O O O O O Hf O O O O O O O Hf O O O O O O Hf Hf O O O O Hf O Hf Hf O O O Hf Hf O O O O Hf O O O Hf O Hf O O O Hf Hf Hf O Hf O Hf O Hf Hf Hf Hf O O Hf Li O Li Li O Ba Li O O Li Li Ba O", "tags": "1000001100100110001011011011110010101011100100010011000011100010000010102122111222221221122212122111122111111221111212211121222222222211112211111111111111111", "positions_angstrom": [[8.358, 9.596, 9.704], [5.124, 1.172, 6.282], [5.323, 3.706, 8.62], [8.865, 1.651, 5.985], [7.66, 2.62, 6.504], [10.136, 1.412, 6.955], [3.662, 2.557, 11.624], [4.021, 0.343, 10.337], [8.237, 4.099, 6.251], [4.528, 6.225, 8.626], [7.703, 5.784, 10.552], [8.641, 9.618, 8.112], [7.549, 8.554, 5.26], [1.719, 10.441, 14.173], [2.302, 4.684, 12.357], [0.167, 6.698, 8.646], [8.772, 8.165, 7.41], [3.753, 8.69, 9.087], [2.972, 10.034, 9.453], [9.89, 0.076, 7.833], [5.355, 0.786, 12.632], [3.234, 9.899, 14.247], [0.75, 8.021, 7.85], [6.753, 7.024, 11.019], [0.578, 0.015, 11.28], [2.434, 0.303, 8.146], [8.445, 9.537, 11.354], [7.646, 8.165, 11.833], [2.605, 3.707, 11.146], [3.468, 4.63, 10.115], [5.025, 7.752, 8.671], [9.002, 6.321, 5.442], [6.014, 1.96, 10.414], [10.246, 2.674, 7.984], [10.31, 8.924, 15.898], [6.013, 2.256, 8.817], [10.044, 9.326, 11.611], [3.163, 4.462, 7.223], [10.483, 2.705, 9.661], [1.474, 3.111, 10.145], [8.031, 0.26, 12.288], [3.552, 1.296, 5.902], [1.809, 5.321, 6.92], [1.273, 0.46, 12.682], [9.44, 5.14, 6.47], [1.423, 5.681, 8.473], [2.34, 0.419, 6.536], [9.251, 5.343, 10.871], [8.935, 7.883, 5.801], [7.305, 10.165, 7.387], [1.677, 9.778, 10.356], [0.811, 9.113, 14.627], [4.047, 4.688, 8.615], [1.264, 8.144, 6.301], [5.156, 1.198, 7.92], [0.493, 4.634, 6.2], [6.219, 7.846, 9.721], [4.718, 1.382, 11.308], [9.443, 3.842, 10.167], [9.471, 5.82, 7.947], [0.996, 1.225, 6.13], [10.416, 8.448, 5.397], [5.581, 6.59, 12.004], [2.024, 6.709, 6.054], [6.22, 2.295, 5.792], [6.49, 9.203, 6.339], [7.465, 2.416, 8.108], [5.609, 8.139, 7.195], [10.215, 6.563, 10.212], [2.268, 9.375, 6.014], [10.334, 1.265, 10.472], [5.518, 10.246, 5.605], [4.39, 5.106, 22.69], [3.16, 5.316, 18.523], [6.874, 10.354, 20.922], [8.349, 3.355, 22.309], [9.786, 6.917, 18.483], [3.344, 8.338, 17.819], [5.67, 5.063, 19.058], [1.624, 3.352, 20.923], [4.392, 8.604, 22.686], [6.871, 3.356, 20.926], [9.596, 3.363, 20.722], [4.392, 1.604, 22.687], [0.284, 3.417, 16.967], [5.759, 5.106, 21.217], [4.349, 10.357, 20.729], [8.786, 9.104, 15.412], [7.931, 3.233, 17.221], [1.624, 6.851, 20.925], [1.95, 1.6, 22.737], [9.644, 1.607, 22.675], [7.82, 0.589, 18.066], [0.511, 5.102, 21.208], [5.38, 3.47, 17.071], [7.204, 8.606, 22.738], [1.949, 5.099, 22.738], [2.908, 2.987, 17.203], [8.38, 8.416, 18.083], [2.505, 0.421, 18.226], [5.013, 0.281, 14.576], [0.514, 8.601, 21.206], [4.346, 6.857, 20.731], [5.287, 1.62, 18.973], [10.473, 1.609, 18.892], [4.14, 2.078, 14.694], [4.189, 3.856, 15.42], [9.44, 5.091, 12.429], [7.159, 8.186, 16.325], [0.514, 1.601, 21.205], [7.205, 1.604, 22.736], [0.127, 10.14, 16.989], [8.428, 5.441, 18.222], [9.415, 10.195, 18.657], [4.186, 3.596, 18.692], [1.95, 8.603, 22.737], [1.426, 1.144, 15.211], [6.873, 6.854, 20.927], [1.627, 10.352, 20.92], [1.364, 1.657, 17.112], [0.297, 8.61, 19.163], [5.596, 6.789, 16.958], [9.642, 5.107, 22.682], [9.543, 3.621, 18.456], [9.644, 8.603, 22.678], [8.35, 6.853, 22.31], [4.344, 3.36, 20.732], [9.597, 6.856, 20.721], [7.202, 5.104, 22.74], [3.095, 3.351, 22.316], [8.35, 10.353, 22.307], [5.761, 1.604, 21.215], [9.6, 10.355, 20.721], [3.096, 10.351, 22.313], [7.874, 6.488, 15.792], [6.584, 1.669, 17.045], [6.884, 1.262, 15.1], [4.436, 6.887, 18.639], [3.096, 6.851, 22.316], [5.762, 8.605, 21.215], [4.312, 10.186, 18.507], [5.54, 8.623, 19.151], [0.314, 5.172, 19.054], [6.865, 5.066, 16.831], [1.847, 4.727, 17.276], [2.913, 5.373, 15.479], [1.684, 9.122, 17.971], [3.698, 7.075, 15.899], [6.003, 4.572, 14.983], [7.497, 2.728, 12.868], [7.87, 10.204, 14.148], [0.122, 7.485, 16.637], [6.149, 8.954, 14.751], [3.956, 5.809, 11.709], [6.268, 7.712, 13.361], [0.687, 5.732, 14.075], [5.178, 0.094, 16.752]]}, "structure_after_r2SCAN": {"cell_angstrom": [10.5, 10.5, 28.0], "elements": "O Si O O Si Si O O O O O Si O Si O Si O O Si O O O O Si Si O Si O Si O Si O O O Si Si O O Si O O O Si O Si O Si Si Si O O O Si Si O O O Si O O O O O O O Si O O O O O O O O O Hf Hf O O O O O O O O Hf O O O O O O O Hf O O O O O O Hf Hf O O O O Hf O Hf Hf O O O Hf Hf O O O O Hf O O O Hf O Hf O O O Hf Hf Hf O Hf O Hf O Hf Hf Hf Hf O O Hf Li O Li Li O Ba Li O O Li Li Ba O", "tags": "1000001100100110001011011011110010101011100100010011000011100010000010102122111222221221122212122111122111111221111212211121222222222211112211111111111111111", "positions_angstrom": [[8.363, 9.548, 9.669], [5.124, 1.172, 6.282], [5.323, 3.706, 8.62], [8.865, 1.651, 5.985], [7.66, 2.62, 6.504], [10.136, 1.412, 6.955], [3.52, 2.476, 11.417], [4.115, 0.286, 10.295], [8.237, 4.099, 6.251], [4.528, 6.225, 8.626], [7.667, 5.91, 10.399], [8.641, 9.618, 8.112], [7.549, 8.554, 5.26], [0.997, 10.924, 14.101], [2.471, 4.604, 12.525], [0.167, 6.698, 8.646], [8.772, 8.165, 7.41], [3.753, 8.69, 9.087], [2.996, 10.038, 9.446], [9.89, 0.076, 7.833], [5.223, 0.956, 12.635], [2.414, 10.264, 14.494], [0.75, 8.021, 7.85], [6.748, 7.106, 11.029], [0.512, 0.126, 11.149], [2.434, 0.303, 8.146], [8.419, 9.551, 11.291], [7.721, 8.172, 11.831], [2.553, 3.734, 11.158], [3.398, 4.65, 10.109], [5.025, 7.752, 8.671], [9.002, 6.321, 5.442], [6.021, 1.999, 10.407], [10.246, 2.674, 7.984], [9.228, 9.567, 15.53], [6.013, 2.256, 8.817], [10.038, 9.384, 11.549], [3.163, 4.462, 7.223], [10.382, 2.78, 9.637], [1.259, 3.307, 10.305], [7.883, 0.321, 12.061], [3.552, 1.296, 5.902], [1.809, 5.321, 6.92], [1.051, 0.789, 12.51], [9.44, 5.14, 6.47], [1.423, 5.681, 8.473], [2.34, 0.419, 6.536], [9.137, 5.364, 10.788], [8.935, 7.883, 5.801], [7.305, 10.165, 7.387], [1.697, 9.846, 10.373], [-0.121, 9.724, 14.362], [4.047, 4.688, 8.615], [1.264, 8.144, 6.301], [5.156, 1.198, 7.92], [0.493, 4.634, 6.2], [6.17, 7.947, 9.759], [4.707, 1.421, 11.224], [9.277, 3.873, 10.083], [9.471, 5.82, 7.947], [0.996, 1.225, 6.13], [10.416, 8.448, 5.397], [5.606, 6.55, 11.949], [2.024, 6.709, 6.054], [6.22, 2.295, 5.792], [6.49, 9.203, 6.339], [7.465, 2.416, 8.108], [5.609, 8.139, 7.195], [10.217, 6.571, 10.215], [2.268, 9.375, 6.014], [10.247, 1.287, 10.288], [5.518, 10.246, 5.605], [3.292, 5.785, 22.246], [2.037, 5.975, 18.089], [5.776, 11.034, 20.478], [7.251, 4.034, 21.865], [8.659, 7.587, 18.088], [2.276, 9.031, 17.377], [4.561, 5.741, 18.591], [0.526, 4.031, 20.479], [3.294, 9.283, 22.242], [5.774, 4.035, 20.482], [8.499, 4.042, 20.278], [3.294, 2.284, 22.243], [-0.891, 3.992, 16.515], [4.662, 5.785, 20.772], [3.252, 11.036, 20.285], [7.736, 9.691, 14.965], [6.857, 4.033, 16.611], [0.527, 7.53, 20.481], [0.852, 2.279, 22.293], [8.546, 2.286, 22.231], [6.982, 1.842, 17.983], [-0.587, 5.781, 20.764], [4.291, 4.174, 16.543], [6.106, 9.285, 22.294], [0.851, 5.778, 22.294], [1.786, 3.687, 16.732], [7.283, 9.247, 17.694], [1.518, 1.07, 17.716], [4.261, 0.774, 14.442], [-0.584, 9.28, 20.762], [3.248, 7.536, 20.287], [4.176, 2.286, 18.467], [9.573, 2.29, 18.541], [3.371, 2.534, 14.493], [3.072, 4.53, 14.671], [9.334, 5.166, 12.347], [6.046, 8.907, 15.978], [-0.583, 2.28, 20.761], [6.107, 2.283, 22.292], [-0.997, 10.846, 16.561], [7.27, 6.149, 17.835], [8.331, 10.938, 18.252], [3.089, 4.277, 18.181], [0.852, 9.282, 22.293], [0.483, 1.753, 14.836], [5.776, 7.534, 20.483], [0.529, 11.031, 20.476], [0.314, 2.335, 16.733], [-0.794, 9.303, 18.733], [4.531, 7.548, 16.592], [8.545, 5.786, 22.238], [8.409, 4.255, 17.998], [8.547, 9.282, 22.234], [7.252, 7.532, 21.866], [3.247, 4.039, 20.288], [8.499, 7.535, 20.277], [6.105, 5.784, 22.296], [1.997, 4.03, 21.872], [7.253, 11.032, 21.863], [4.664, 2.283, 20.771], [8.502, 11.034, 20.277], [1.999, 11.03, 21.869], [6.749, 7.147, 15.385], [5.571, 2.444, 16.754], [6.079, 1.774, 14.97], [3.302, 7.532, 18.202], [1.998, 7.53, 21.872], [4.665, 9.284, 20.771], [3.295, 10.82, 18.1], [4.446, 9.25, 18.747], [-0.839, 5.83, 18.593], [5.719, 5.785, 16.444], [0.825, 5.456, 16.674], [1.895, 6.133, 15.038], [0.612, 9.814, 17.575], [2.623, 8.224, 15.5], [4.778, 5.479, 14.46], [7.646, 2.644, 13.069], [6.661, 10.05, 13.331], [-0.968, 8.147, 16.281], [5.116, 9.313, 14.302], [4.119, 5.639, 11.893], [5.532, 7.029, 13.79], [0.236, 6.992, 13.303], [4.585, 0.437, 16.515]]}, "run_times": ["melt and quench of 2 cells with the learned potential PET-MAD, 64 runs (157 atoms): 1,957 to 4,808 s each on 4 vCPUs (AMD EPYC, Intel Xeon).", "r²SCAN relaxation, 126 runs (157 atoms): 85 to 944 s each on 16 vCPUs (AMD EPYC, Intel Xeon).", "HSE06 single point, 4 runs (157 atoms): 383 to 562 s each on 16 vCPUs (AMD EPYC)."]}